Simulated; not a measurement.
{"formula": "Ba3NiGe2O8", "space_group": "P-3m1", "property": "orbital make-up of the electronic states", "method": {"name": "r²SCAN+U (U = 2.4 eV on Ni), with Löwdin's projections of the states", "program": "our DFT code", "known_error": "In our tests on eleven compounds of Cr to Ni, VASP's U, which acts on other orbitals than our DFT code's, gave the d states 1 to 9 points more of the valence edge, in one made the lowest empty state another band's, and moved the d states' centre up by up to 0.4 eV and the anion's p down by up to 0.6 in the five where those were compared, while another choice of orbitals often changes a share by 10 to 60% of itself."}, "notes": ["Our DFT code projects the states on free atoms' orbitals, made orthogonal by Löwdin's method, and our own script averages over energy, so counts and shares are approximate.", "A shell's centre is the mean energy of the middle 80% of its filled states, over all its element's atoms, and its marks are the means around their 10% and 90% points. Its count includes its share of the bonds, so a formally empty shell has one too.", "What a shell has below the lowest energy that is counted, as in the 2s bands of N, O and F, is left out, so its count can be short.", "Energies are from the valence-band top, and states are counted down to −12 eV, or −17 for Ba 5p and Ge 4s. A shell may have gaps between its marks, so its centre is a mean and needn't be a level. Weight in a distant band can pull a mark far out, and the centre too.", "The U lowers the filled states of the shell that it acts on and raises the empty ones, so these figures depend on its size.", "The shares of the highest filled and the lowest empty state are means over any states that are degenerate with them. Those within 0.3 eV can differ, since a flatter band nearby can outweigh that state.", "The rest of the states lies in shells that aren't named, such as most elements' outer s, or in no orbital, as between the atoms. Most metals' empty p shells aren't projected on, so their neighbours' counts and shares take in part of that weight.", "The empty d shell of Ba is projected on for the shares, and not for the counts.", "The d shell of Ba is wide enough to take in part of the neighbours' states, so its weight in the filled states can be too high.", "These states are calculated without spin–orbit coupling, which would split Ba 5p.", "The remaining notes are on the crystal's structure and ground state.", "In our tests on oxides of divalent Mn or Ni, the gap in r²SCAN with a U was mostly too narrow, by up to 1.8 eV.", "r²SCAN+U can choose the wrong magnetic order, or give one to a crystal that really has none."], "values": {"filled_shells": {"Ba 5p": {"electrons_per_atom": 5.9, "centre_eV": -10.22, "lower_mark_eV": -10.6, "upper_mark_eV": -8.9}, "Ni 3d": {"electrons_per_atom": 8.2, "centre_eV": -2.54, "lower_mark_eV": -4.7, "upper_mark_eV": -0.5}, "Ge 4s": {"electrons_per_atom": 0.5, "centre_eV": -6.37, "lower_mark_eV": -7.5, "upper_mark_eV": -4.7}, "Ge 4p": {"electrons_per_atom": 1.0, "centre_eV": -3.26, "lower_mark_eV": -6.1, "upper_mark_eV": -1.6}, "O 2p": {"electrons_per_atom": 5.2, "centre_eV": -1.57, "lower_mark_eV": -4.7, "upper_mark_eV": -0.3}}, "shares_within_0.3_eV_of_the_valence_band_top_percent": {"O 2p": 90, "Ni 3d": 6, "Ba 5d": 2, "the rest": 3}, "shares_within_0.3_eV_of_the_conduction_band_bottom_percent": {"Ni 3d": 82, "O 2p": 7, "Ge 4s": 3, "Ge 4p": 1, "Ba 5d": 1, "the rest": 5}, "shares_of_the_highest_filled_state_percent": {"O 2p": 87, "Ni 3d": 9, "Ba 5d": 2, "the rest": 2}, "shares_of_the_lowest_empty_state_percent": {"Ni 3d": 81, "O 2p": 6, "Ge 4s": 4, "Ba 5d": 2, "Ge 4p": 1, "the rest": 6}}, "structure": {"cell": {"a": 5.706, "c": 7.383}, "sites": [["Ba", "1a", 0, 0, 0], ["Ba", "2d", "1/3", "2/3", 0.3414], ["Ni", "1b", 0, 0, 0.5], ["Ge", "2d", "1/3", "2/3", 0.7726], ["O", "2d", "1/3", "2/3", 0.0049], ["O", "6i", 0.1679, 0.8321, 0.6794]], "relaxed_in": "r²SCAN+U (U = 2.4 eV on Ni)", "starting_structure": "a calculated one from the Alexandria database"}, "ground_state": {"method": "r²SCAN+U", "program": "our DFT code", "energy_above_hull_meV_per_atom": 31, "magnetic_order": "antiferromagnetic"}, "notes_on_the_results": {"notes": ["The highest energy at which Ba 5p holds most of the states is −9.79 eV, and the next band begins 2.65 eV above that."]}, "run_times": {"this_property": ["Our DFT code, r²SCAN+U single point with density of states, 2 runs (28 atoms, 60 k-points, 480-point k-mesh for the density of states, spin-polarised): 2.6 to 3.4 min each on 16 vCPUs (AMD EPYC).", "Of these, the runs added for the analysis of the shells (methods run: r²SCAN+U) used 42 vCPU-minutes.", "Of these, the runs added for the analysis of the band edges (methods run: r²SCAN+U) used 55 vCPU-minutes.", "A calculation may also rest on runs that weren't added for it."]}}